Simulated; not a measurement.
{"step": "Ni(CH2CHCH2)(Cp)* → Ni(CH2CCH2)(Cp)* + H*", "covered_by": "Ni*, 18 in the cell, or 15.6 a nm²", "abbreviations": {"Cp": "cyclopentadienyl, C5H5"}, "face": "NiSi₂(111)", "about": "Part of a network of reactions for the thermal atomic layer deposition of NiSi2 on itself. The slab was cut from the crystal at rev-vdW-DF2's lattice (a = 5.437 Å), and is 10.9 Å thick, with its lowest 50% of atoms held and Si outermost. In rev-vdW-DF2 it had the lowest surface energy of 18 endings of 9 low-index faces that aren't polar, each in its smallest cell, at chemical potentials midway between those of the film's equilibria with its two neighbouring solids. In rev-vdW-DF2's tests of this slab with Cl, CO and an adatom, a finer k-mesh than the energies' moved an energy of adsorption by up to 0.02 eV (2.5%), a wider cell (where the site was the same) by 0.009 eV (1.1%), and more held layers by 0.01 eV (1.2%), where the percentages are of those energies' mean size.", "method": "Plane-wave PAW DFT in our DFT code. rev-vdW-DF2 made the structures and vibrations, from starts that learned potentials proposed, and r²SCAN+rVV10, optB88-vdW and RPBE are single points on those structures. optB88-vdW is close kin to rev-vdW-DF2, so their agreement shows little. RPBE has no dispersion, so it binds large fragments too weakly, to the slab and to each other. A star marks what is adsorbed. Energies are electronic, with no zero-point energy unless they say so. PET-MAD ran with D3 dispersion. The slab is Ni36Si72, with its lowest 54 atoms held, in a cell of 1.15 nm² by 30 Å, with a dipole correction. Its k-mesh is 2×2 shifted for structures and 3×3 shifted for energies, which are extrapolated from a Gaussian smearing of 0.2 eV. Each energy had a search for lower electronic states. rev-vdW-DF2's also tested for a magnet, and the other methods have spin only where it found one. But r²SCAN+rVV10, which favours magnets, was tried with spin on this layer in any case. In a bond or a structure the slab's atoms are marked (s) and the layer's (l), and z is from the slab's highest atom under the layer alone. Atoms count as bonded within 1.22 times the sum of their covalent radii plus 0.1 Å, and hollows of different stacking aren't told apart. Wavenumbers are with the slab held still, so by the reduced mass the stretch of a bond to one of its atoms is too low, by up to about half where that atom is much the lighter. The layer is held still too, so the stretch of a heavy atom's bond to one of its light atoms can be several times too low. The layer serves as the surface. Its atoms stay near their places in the lowest arrangement found in which all touch the slab, and none of the slab's moves by over about 1.8 Å. Each energy is taken against that layer alone. Whatever the equation names is added to the whole layer. Whether such a layer would form, or last at a process's temperature, isn't tested here. Each reactant and product is at its lowest found, in a cell of its own with the whole layer. But Ni(CH2CHCH2)(Cp)* was sought by landing the free molecule, so a lower form may lie behind a barrier. A path may pass through such a form, and the values still count from the given one.", "the_layer_alone_in_rev-vdW-DF2": {"copies_by_their_bonds": {"Ni to 3 Ni and 4 Si": 9, "Ni to 1 Ni and 3 Si": 9}, "contacts_of_bonding_length_between_copies": {"Ni–Ni": 27}, "it_rebuilds_the_face": "It moves atoms of the slab by up to about 1.4 Å."}, "search": "The learned potential PET-MAD began 18 scans and 40 guesses with the bonds half made, and refined the lowest. DFT tried 2 of its lowest paths, and a lower one may exist. Moves between sites are taken to be faster than the step.", "known_errors": ["Against 15 barriers of small molecules on Ru, Rh, Ir and NiAl, derived from measurements (three are those of functionals that match molecular beams, one of them RPBE), the mean absolute error was 0.41 eV (46% of the mean size) in rev-vdW-DF2, 0.50 (55%) in r²SCAN+rVV10, 0.35 (39%) in optB88-vdW and 0.16 (18%) in RPBE. On average rev-vdW-DF2 put the 7 from the gas 0.56 eV (77%) too low, the 5 splittings on the surface 0.29 eV (31%) too low and the 3 recombinations 0.28 eV (22%) too high. In rev-vdW-DF2, 29 differences between them of over 0.2 eV (0.87 on average) were 58% off, and 86% had the right sign. So rev-vdW-DF2 missed our pass mark (0.2 eV and 25%, with differences under 50% off and 85% right in sign). RPBE met it. Trends between faces are barely tested. No measured case had a halogen, a precursor or a large ligand, or was on Mo or a silicide.", "In all 26 whole reactions that were checked against tabulated enthalpies (of metal halides, carbonyls and RuO₄), all four methods put the way from the gaseous precursor to the film too far uphill, by a mean 1.6 to 1.9 eV a molecule (47% to 57% of the mean size). Their spread doesn't show this error, and how it's shared among the steps is unknown.", "That check is of clean faces. Among spectators only two values were checked, water's binding among O on Ru and CO's barrier to burning among O on Rh (with 0.44 of a layer, against the measured 0.5), and the mean absolute error was 0.18 eV (20% of the mean size) in rev-vdW-DF2, 0.33 (37%) in r²SCAN+rVV10, 0.18 (21%) in optB88-vdW and 0.27 (30%) in RPBE. These are too few for a pass.", "A lower arrangement may exist. A fragment that is no step's reactant has seldom had such a start.", "Of 161 random states and tops on covered faces, a search twice as long from another seed found one lower by over 0.1 eV for 29 (18%), by 1.12 eV at most, and only a higher one for 25. It found one for 1 of the 2 that had none.", "In 14 random cases with no spin in the narrower cells, VASP's r²SCAN+rVV10 gave the saddles' heights over their two ends within 0.008 eV of this program's on average (1.0% of their mean size), and 0.04 eV at worst."], "outcome": "The top is a saddle that was converged on DFT's forces, with a negative curvature along its mode. DFT relaxations from its two sides gave the structures before and after it. Those could stop at 0.05 eV/Å, so either may be a shelf and no true minimum.", "top_above_the_reactants_eV": {"covered": {"rev-vdW-DF2": 1.14, "r²SCAN+rVV10": 1.14, "optB88-vdW": 1.19, "RPBE": 1.17, "range": "0.05 eV, 4% of their mean size (0.05 eV without RPBE)"}}, "top_above_the_free_molecule_eV": {"covered": {"rev-vdW-DF2": -1.33, "r²SCAN+rVV10": -1.68, "optB88-vdW": -1.11, "RPBE": 0.82, "range": "2.50 eV, 202% of their mean size (0.57 eV without RPBE)", "signs": "differ, but only by RPBE's"}}, "rates": {"about": "By transition-state theory, at kT/h over the highest in free energy of the top and the two sides, with no tunnelling, diffusion or count of equivalent paths. Where two fragments meet, a constant is per site, and is to be multiplied by both coverages. The adsorbate's atoms vibrate harmonically on a rigid slab, with imaginary modes and those under 50 cm⁻¹ raised to that, which understates the entropy of what is loosely bound. They leave out the layer's own vibrations and the entropy of its arrangements. The products apart have no energy here, so no rise to them is counted.", "°C": [200, 300, 400], "forward": {"rev-vdW-DF2_zero_point_change_to_the_top_eV": -0.16, "rev-vdW-DF2_prefactor_over_the_top_at_300_°C_per_s": "4.6e+12", "log10_rate_constant_per_s": {"rev-vdW-DF2": [2.2, 4.1, 5.4], "r²SCAN+rVV10": [2.1, 4.0, 5.4], "optB88-vdW": [1.6, 3.6, 5.0], "RPBE": [1.9, 3.8, 5.2], "range": [0.6, 0.5, 0.4], "range_without_RPBE": [0.6, 0.5, 0.4]}}, "from_the_gas": {"about": "Of an ideal gas that is trapped at every collision, and then either leaves or takes this step, on 15 sites a nm².", "collisions_per_site_and_s_at_10_Pa": [6300.0, 5700.0, 5300.0], "log10_chance_per_collision": {"rev-vdW-DF2": [0.0, 0.0, 0.0], "r²SCAN+rVV10": [0.0, 0.0, 0.0], "optB88-vdW": [0.0, 0.0, 0.0], "RPBE": [-12.5, -11.2, -10.3], "range": [12.5, 11.2, 10.3], "range_without_RPBE": [0.0, 0.0, 0.0]}}}, "in_rev-vdW-DF2": {"apart": {"Ni(CH2CHCH2)(Cp)*": "Ni to 4 Ni and 1 Si; C to 1 Ni (×6); H to 1 Ni", "H*": "H to 1 Ni and 1 Si"}, "along_the_path": {"before": {"eV_against_the_top_on_the_structures_mesh": -0.82, "parting_C5–H6_Å": 1.12, "bonded": "Ni to 4 Ni and 2 Si; C to 1 Ni (×5); H to 1 Ni"}, "top": {"eV_against_the_top_on_the_structures_mesh": 0.0, "parting_C5–H6_Å": 2.35, "bonded": "Ni to 4 Ni and 2 Si; C to 1 Ni (×5); H to 1 Ni and 1 Si; H to 1 Ni"}, "after": {"eV_against_the_top_on_the_structures_mesh": -0.22, "parting_C5–H6_Å": 3.35, "bonded": "Ni to 4 Ni and 2 Si; C to 1 Ni (×5); H to 2 Ni; H to 1 Ni"}}, "at_the_top": {"bonds_to_the_slab_Å": {"Ni1–Ni(l)": [2.38, 2.5, 2.64, 2.67], "Ni1–Si(s)": [2.47, 2.83], "C2–Ni(l)": [2.01], "C5–Ni(l)": [1.92], "H6–Ni(l)": [1.54], "H6–Si(s)": [1.87], "C10–Ni(l)": [2.04], "H11–Ni(l)": [1.81], "C12–Ni(l)": [2.17], "C18–Ni(l)": [2.16]}, "own_bonds_Å": {"Ni1–C5": 2.01, "C2–C5": 1.5, "Ni1–C7": 2.1, "C5–C7": 1.39, "C10–C12": 1.45, "Ni1–C14": 2.1, "C12–C14": 1.44, "Ni1–C16": 2.07, "C14–C16": 1.45, "C10–C18": 1.45, "C16–C18": 1.44}, "bader_charge_e": -0.8, "bader_charges_e": {"Ni1": 0.27, "C2": -0.18, "C5": -0.24, "C7": -0.13, "C10": -0.15, "C12": -0.12, "C14": -0.11, "C16": -0.12, "C18": -0.12}, "work_function_eV": {"the_layer_alone": 4.96, "with_it": 4.17}, "wavenumbers_cm-1": "131i 83 114 124 147 156 167 181 204 230 279 283 317 360 361 413 480 551 562 574 654 672 704 726 757 766 774 844 867 876 885 889 939 956 1005 1008 1025 1044 1067 1184 1271 1304 1308 1335 1342 1350 1443 1519 2614 2883 2939 2967 3076 3083 3085 3100 3115", "structure_Å": "Ni1 0.00 0.00 1.88; C2 0.24 -3.07 2.30; H3 0.92 -3.82 2.75; H4 -0.69 -3.03 2.90; C5 0.93 -1.74 2.26; H6 3.08 -1.43 1.34; C7 1.15 -0.93 3.38; H8 2.01 -0.27 3.45; H9 0.64 -1.16 4.33; C10 -3.02 1.71 2.16; H11 -3.98 2.28 2.34; C12 -2.94 0.29 2.46; H13 -3.84 -0.31 2.62; C14 -1.69 0.06 3.13; H15 -1.52 -0.81 3.76; C16 -0.96 1.30 3.18; H17 -0.15 1.53 3.87; C18 -1.75 2.31 2.52; H19 -1.64 3.38 2.72; Si(s) -0.36 -1.98 -0.11; Si(s) 1.54 1.28 0.43; Ni(l) -0.24 0.21 -0.60; Ni(l) -0.53 2.32 0.74; Ni(l) -2.27 -0.73 0.68; Ni(l) 1.74 -1.07 0.65; Ni(l) -0.29 -4.11 0.66; Si(s) 3.53 -2.03 -0.37; Ni(l) -4.09 2.36 0.54"}}, "notes": ["Ni(CH2CHCH2)(Cp)* is bound differently on the clean face (Ni to 1 Si; C to 1 Si), so the two faces' values are of unlike states.", "The clean face's top is no saddle.", "The two faces' tops are bound in unlike ways, so their difference includes a change of path."], "run_times": ["a search for a fragment's layers with the learned potential PET-MAD (135 atoms): 3,081 s on 16 vCPUs (AMD EPYC).", "anneals by molecular dynamics, and relaxations with a learned potential, and not DFT (126 atoms): 50 s on one shared H100.", "relaxations with a learned potential, and not DFT (126 atoms): 1 s on one shared H100.", "rev-vdW-DF2 relaxation of a slab in our DFT code, 3 runs (126 atoms): 175 to 292 s each on 16 vCPUs (AMD EPYC, Intel Xeon).", "rev-vdW-DF2 single point on a slab in our DFT code, with a search for lower electronic states, 4 runs (126 to 145 atoms): 41 to 1,237 s each on 16 vCPUs (AMD EPYC, Intel Xeon).", "a search for a fragment's poses with the learned potential PET-MAD (145 atoms): 2,109 s on 16 vCPUs (Intel Xeon).", "a search for a step's saddles with the learned potential PET-MAD (145 atoms): 3,026 s on 16 vCPUs (Intel Xeon).", "rev-vdW-DF2 search for a saddle and its ends in our DFT code, with the learned potential PET-MAD choosing the steps (145 atoms): 2,285 s on 16 vCPUs (Intel Xeon).", "r²SCAN+rVV10 single point on a slab in our DFT code, with a search for lower electronic states, 2 runs (126 to 145 atoms): 249 to 452 s each on 16 vCPUs (AMD EPYC, Intel Xeon).", "optB88-vdW single point on a slab in our DFT code, with a search for lower electronic states, 2 runs (126 to 145 atoms): 110 to 113 s each on 16 vCPUs (Intel Xeon).", "RPBE single point on a slab in our DFT code, with a search for lower electronic states, 2 runs (126 to 145 atoms): 60 to 66 s each on 16 vCPUs (AMD EPYC, Intel Xeon).", "r²SCAN+rVV10 single point on a slab in our DFT code, with a search for lower electronic states, 2 runs (126 to 145 atoms): 724 to 729 s each on 32 vCPUs (Intel Xeon).", "rev-vdW-DF2 force constants of an adsorbate by finite differences in our DFT code, 4 runs (145 atoms): 532 to 1,640 s each on 16 vCPUs (AMD EPYC, Intel Xeon)."]}